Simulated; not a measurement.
{"formula": "Au2CuAl", "space_group": "I-4m2", "property": "electric field gradients and quadrupole couplings", "method": {"name": "r²SCAN", "program": "dft", "known_error": "These runs use's own PAW data, which differ from the ground state's."}, "notes": ["The gradients are for atoms at rest. Vzz is the tensor's principal value of largest size. A coupling is the size of eQVzz/h, for the isotope's tabulated quadrupole moment Q (Stone, IAEA, INDC(NDS)-0833, 2021). A site's number counts its element's sites in the structure's order.", "Spin–orbit coupling is left out, which can move the gradients at and beside Au. In our tests it moved some heavy elements' by next to nothing, and Bi's in Bi₂Se₃ by over half."], "caution": "Some of these results are doubtful; see the notes after them.", "values": {"sites": {"Au1": {"Vzz_1e21_V_per_m2": -3.8, "asymmetry": 0.0, "Vzz_axis": "along c", "isotope": "197Au", "quadrupole_coupling_size_MHz": 50.3, "highest_NQR_line_MHz": 25.2}, "Au2": {"Vzz_1e21_V_per_m2": -16.4, "asymmetry": 0.0, "Vzz_axis": "along c", "isotope": "197Au", "quadrupole_coupling_size_MHz": 217, "highest_NQR_line_MHz": 108}, "Cu": {"Vzz_1e21_V_per_m2": 0.85, "asymmetry": 0.0, "isotope": "63Cu", "quadrupole_coupling_size_MHz": 4.55, "highest_NQR_line_MHz": 2.27}, "Al": {"Vzz_1e21_V_per_m2": 0.54, "asymmetry": 0.0, "isotope": "27Al", "quadrupole_coupling_size_MHz": 1.9, "highest_NQR_line_MHz": 0.57}}}, "structure": {"cell": {"a": 3.818, "c": 8.312}, "sites": [["Au", "2a", 0, 0, 0], ["Au", "2c", 0, 0.5, 0.25], ["Cu", "2b", 0, 0, 0.5], ["Al", "2d", 0, 0.5, 0.75]], "relaxed_in": "r²SCAN", "starting_structure": "a calculated one from the Alexandria database"}, "ground_state": {"method": "r²SCAN", "program": "dft", "energy_above_hull_meV_per_atom": 18, "magnetic_order": "none"}, "notes_on_the_results": {"notes": ["By Löwdin's projections in the DFT code, Au1's d orbitals hold 9.66 electrons, and dxy + dx²−y² − (dxz + dyz)/2 − dz² is +0.04, with z along the axis of Vzz; Au2's d orbitals hold 9.65 electrons, and dxy + dx²−y² − (dxz + dyz)/2 − dz² is −0.06, with z along the axis of Vzz. These counts move charge from anions to cations, so they compare only between sites with like neighbours, and to about 0.03 electron. A positive imbalance makes Vzz more positive, but uneven p orbitals, which aren't counted, often outweigh it.", "The gradient at Au1 and Au2 is less sure than the known error says. Those of linear gold(I) were 11 to 38% too small, and those of square-planar gold(III) up to 1.9 mm/s off, most of all where the measured one is near zero.", "At Cu and Al, a coarser mesh of k-points may change the gradient by up to a quarter, or by 0.04 × 10²¹ V/m² where it is small.", "The remaining notes are on the crystal's structure and ground state.", "The crystal lies 18 meV per atom above another structure of this formula, one from the Materials Project in space group Fm-3m."]}, "run_times": {"this_property": ["r²SCAN single point with electric field gradients (4 atoms, 16,200 k-points): 56 s on 4 vCPUs (Intel Xeon).", "r²SCAN single point with electric field gradients on a coarser k-mesh as a check (4 atoms, 6,615 k-points): 64 s on 4 vCPUs (Intel Xeon).", "r²SCAN single point (4 atoms, 3,888 k-points): 28 s on 4 vCPUs (AMD EPYC).", "Together these used 9.9 vCPU-minutes."]}}